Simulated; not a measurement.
{"step": "RhF6* + H* → RhF5* + HF*", "covered_by": "H*, 10 in the cell, or 9.9 a nm²", "face": "Rh(111)", "about": "Part of a network of reactions for the thermal atomic layer deposition of Rh on itself. The slab was cut from the crystal at rev-vdW-DF2's lattice (a = 3.811 Å), and is 6.6 Å thick, with its lowest 50% of atoms held. In rev-vdW-DF2's tests of this slab with Cl, CO and an adatom, a finer k-mesh than the energies' moved an energy of adsorption by up to 0.01 eV (0.6%), a wider cell (where the site was the same) by 0.04 eV (2.1%), and more held layers by 0.06 eV (3.0%), where the percentages are of those energies' mean size. The clean slab has no moment in rev-vdW-DF2, but r²SCAN+rVV10 has a magnetic state that is 3 meV an atom lower, which isn't used.", "method": "Plane-wave PAW DFT in our DFT code. rev-vdW-DF2 made the structures and vibrations, from starts that learned potentials proposed, and r²SCAN+rVV10, optB88-vdW and RPBE are single points on those structures. optB88-vdW is close kin to rev-vdW-DF2, so their agreement shows little. RPBE has no dispersion, so it binds large fragments too weakly, to the slab and to each other. A star marks what is adsorbed. Energies are electronic, with no zero-point energy unless they say so. PET-MAD ran with D3 dispersion. The slab is Rh64, with its lowest 32 atoms held, in a cell of 1.01 nm² by 25 Å, with a dipole correction. Its k-mesh is 2×2 shifted for structures and 3×3 shifted for energies, which are extrapolated from a Gaussian smearing of 0.2 eV. Each energy had a search for lower electronic states. rev-vdW-DF2's also tested for a magnet, and the other methods have spin only where it found one. In a bond or a structure the slab's atoms are marked (s) and the layer's (l), and z is from the slab's highest atom under the layer alone. Atoms count as bonded within 1.22 times the sum of their covalent radii plus 0.1 Å, and hollows of different stacking aren't told apart. Wavenumbers are with the slab held still, so by the reduced mass the stretch of a bond to one of its atoms is too low, by up to about half where that atom is much the lighter. The layer is held still too, so the stretch of a heavy atom's bond to one of its light atoms can be several times too low. The layer's copies are spectators, and whatever the equation names is added to them. Every structure has that same count, which stay whole on the slab but are arranged anew, and its energy is taken against the layer alone, as its own search arranged it, which needn't be the lowest way. What is added can squeeze the spectators into the rest of a small cell, which can cost more than on a wide face at this coverage. Only a metal atom that is added, bare or in a complex, may bond to spectators, and not if one of its ligands is their like. Any other bond to one counts as another species, and so as another step. Whether such a layer would form, or last at a process's temperature, isn't tested here. Each reactant and product is at its lowest found, in a cell of its own with the whole layer. But RhF6* was sought by landing the free molecule, so a lower form may lie behind a barrier. A path may pass through such a form, and the values still count from the given one.", "the_layer_alone_in_rev-vdW-DF2": {"copies_by_their_bonds": {"H to 3 Rh": 10}}, "search": "The learned potential PET-MAD began 18 scans and 40 guesses with the bonds half made, and refined the lowest. DFT tried 2 of its lowest paths, and a lower one may exist. Moves between sites, of the spectators too, are taken to be faster than the step.", "known_errors": ["Against 15 barriers of small molecules on Ru, Rh, Ir and NiAl, derived from measurements (three are those of functionals that match molecular beams, one of them RPBE), the mean absolute error was 0.41 eV (46% of the mean size) in rev-vdW-DF2, 0.50 (55%) in r²SCAN+rVV10, 0.35 (39%) in optB88-vdW and 0.16 (18%) in RPBE. On average rev-vdW-DF2 put the 7 from the gas 0.56 eV (77%) too low, the 5 splittings on the surface 0.29 eV (31%) too low and the 3 recombinations 0.28 eV (22%) too high. In rev-vdW-DF2, 29 differences between them of over 0.2 eV (0.87 on average) were 58% off, and 86% had the right sign. So rev-vdW-DF2 missed our pass mark (0.2 eV and 25%, with differences under 50% off and 85% right in sign). RPBE met it. Trends between faces are barely tested. No measured case had a halogen, a precursor or a large ligand, or was on Mo or a silicide.", "In all 26 whole reactions that were checked against tabulated enthalpies (of metal halides, carbonyls and RuO₄), all four methods put the way from the gaseous precursor to the film too far uphill, by a mean 1.6 to 1.9 eV a molecule (47% to 57% of the mean size). Their spread doesn't show this error, and how it's shared among the steps is unknown.", "That check is of clean faces. Among spectators only two values were checked, water's binding among O on Ru and CO's barrier to burning among O on Rh (with 0.44 of a layer, against the measured 0.5), and the mean absolute error was 0.18 eV (20% of the mean size) in rev-vdW-DF2, 0.33 (37%) in r²SCAN+rVV10, 0.18 (21%) in optB88-vdW and 0.27 (30%) in RPBE. These are too few for a pass.", "A lower arrangement may exist. A fragment that is no step's reactant has seldom had such a start.", "Of 161 random states and tops on covered faces, a search twice as long from another seed found one lower by over 0.1 eV for 29 (18%), by 1.12 eV at most, and only a higher one for 25. It found one for 1 of the 2 that had none.", "In 14 random cases with no spin in the narrower cells, VASP's r²SCAN+rVV10 gave the saddles' heights over their two ends within 0.008 eV of this program's on average (1.0% of their mean size), and 0.04 eV at worst."], "outcome": "The top is a saddle that was converged on DFT's forces, with a negative curvature along its mode. DFT relaxations from its two sides gave the structures before and after it. Those could stop at 0.05 eV/Å, so either may be a shelf and no true minimum. It's the highest point of a path of several stages, not all of which DFT followed.", "top_above_the_reactants_eV": {"covered": {"rev-vdW-DF2": 0.83, "r²SCAN+rVV10": 0.96, "optB88-vdW": 0.84, "RPBE": 0.78, "range": "0.18 eV, 21% of their mean size (0.13 eV without RPBE)"}}, "rates": {"about": "By transition-state theory, at kT/h over the highest in free energy of the top and the two sides, with no tunnelling, diffusion or count of equivalent paths. Where two fragments meet, a constant is per site, and is to be multiplied by both coverages. The adsorbate's atoms vibrate harmonically on a rigid slab, with imaginary modes and those under 50 cm⁻¹ raised to that, which understates the entropy of what is loosely bound. They leave out the layer's own vibrations and the entropy of its arrangements. The products apart have no energy here, so no rise to them is counted.", "°C": [200, 300, 400], "forward": {"rev-vdW-DF2_zero_point_change_to_the_top_eV": -0.08, "rev-vdW-DF2_prefactor_over_the_top_at_300_°C_per_s": "1.3e+13", "log10_rate_constant_per_s": {"rev-vdW-DF2": [5.1, 6.6, 7.6], "r²SCAN+rVV10": [3.7, 5.4, 6.6], "optB88-vdW": [5.0, 6.5, 7.5], "RPBE": [5.7, 7.0, 8.0], "range": [2.0, 1.6, 1.4], "range_without_RPBE": [1.4, 1.2, 1.0]}}}, "in_rev-vdW-DF2": {"apart": {"RhF6*": "F to 1 Rh (×3)", "H*": "H to 3 Rh"}, "along_the_path": {"before": {"eV_against_the_top_on_the_structures_mesh": -0.39, "parting_Rh1–F5_Å": 2.01, "forming_F5–H8_Å": 2.43, "bonded": "F to 1 Rh (×3); H to 1 Rh"}, "top": {"eV_against_the_top_on_the_structures_mesh": 0.0, "parting_Rh1–F5_Å": 2.07, "forming_F5–H8_Å": 1.28, "bonded": "F to 1 Rh (×2); H to 1 Rh"}, "after": {"eV_against_the_top_on_the_structures_mesh": -1.05, "parting_Rh1–F5_Å": 2.09, "forming_F5–H8_Å": 1.04, "bonded": "F to 1 Rh (×3)"}}, "at_the_top": {"bonds_to_the_slab_Å": {"F2–Rh(s)": [2.1], "F7–Rh(s)": [2.08], "H8–Rh(s)": [1.79]}, "own_bonds_Å": {"Rh1–F2": 2.0, "Rh1–F3": 1.86, "Rh1–F4": 1.86, "Rh1–F5": 2.07, "Rh1–F6": 1.86, "Rh1–F7": 2.02}, "bader_charge_e": -0.99, "bader_charges_e": {"Rh1": 1.87, "F2": -0.59, "F3": -0.47, "F4": -0.47, "F5": -0.6, "F6": -0.47, "F7": -0.59, "H8": 0.33}, "work_function_eV": {"the_layer_alone": 5.47, "with_it": 7.61}, "moment_of_the_cell_μB": 1.0, "wavenumbers_cm-1": "822i 36 43 66 88 95 119 182 188 193 197 227 240 255 312 330 405 419 431 607 611 633 640 795", "to_the_nearest_spectators_Å": ["H8–H(l) 2.05", "H8–H(l) 2.56", "F2–H(l) 2.92"], "structure_Å": "Rh1 0.00 0.00 3.28; F2 1.41 -0.62 2.00; F3 0.42 -1.44 4.38; F4 1.24 1.14 4.08; F5 -1.30 -1.25 2.28; F6 -1.39 0.57 4.39; F7 -0.45 1.51 2.02; H8 -0.77 -2.05 1.43; Rh(s) 1.06 -0.77 -0.06; Rh(s) -0.31 1.56 -0.05; Rh(s) -0.32 -3.05 0.01; H(l) -1.62 -3.86 0.96; H(l) 1.02 -3.82 0.97; H(l) 3.73 0.78 0.93"}}, "doubts": ["Some of these results are doubtful; see the notes after them."], "notes_on_the_results": {"doubts": ["RhF6* has a moment, but r²SCAN+rVV10 would make the whole slab a magnet. So that method ran without spin, and its energy includes rev-vdW-DF2's change with spin, of -0.07 eV.", "RhF6* on the clean face has a moment, but r²SCAN+rVV10 would make the whole slab a magnet. So that method ran without spin, and its energy includes rev-vdW-DF2's change with spin, of -0.07 eV.", "The top has a moment, but r²SCAN+rVV10 would make the whole slab a magnet. So that method ran without spin, and its energy includes rev-vdW-DF2's change with spin, of -0.06 eV.", "Past the top the new bond has formed, but the products are still joined. DFT didn't follow the rest of the way, so the barrier may be too low."]}, "run_times": ["a search for a fragment's layers with the learned potential PET-MAD (88 atoms): 686 s on 16 vCPUs (AMD EPYC).", "anneals by molecular dynamics, and relaxations with a learned potential, and not DFT (74 atoms): 103 s on one shared H100.", "relaxations with a learned potential, and not DFT (74 atoms): 1 s on one shared H100.", "rev-vdW-DF2 relaxation of a slab in our DFT code, 4 runs (74 atoms): 26 to 31 s each on 16 vCPUs (AMD EPYC).", "rev-vdW-DF2 single point on a slab in our DFT code, with a search for lower electronic states, 5 runs (74 to 82 atoms): 24 to 1,166 s each on 16 vCPUs (AMD EPYC, Intel Xeon).", "a search for a fragment's poses with the learned potential PET-MAD (71 atoms): 843 s on 16 vCPUs (AMD EPYC).", "a search for a step's saddles with the learned potential PET-MAD, 2 runs (72 to 82 atoms): 2,330 to 3,480 s each on 16 vCPUs (AMD EPYC, Intel Xeon).", "a search for a fragment's poses among spectators with the learned potential PET-MAD (81 atoms): 592 s on 16 vCPUs (AMD EPYC).", "rev-vdW-DF2 search for a saddle and its ends in our DFT code, with the learned potential PET-MAD choosing the steps (82 atoms): 1,450 s on 16 vCPUs (AMD EPYC).", "r²SCAN+rVV10 single point on a slab in our DFT code, with a search for lower electronic states, 2 runs (74 to 82 atoms): 213 to 272 s each on 16 vCPUs (Intel Xeon).", "optB88-vdW single point on a slab in our DFT code, with a search for lower electronic states, 2 runs (74 to 82 atoms): 91 to 594 s each on 16 vCPUs (AMD EPYC, Intel Xeon).", "RPBE single point on a slab in our DFT code, with a search for lower electronic states, 2 runs (74 to 82 atoms): 86 to 197 s each on 16 vCPUs (AMD EPYC, Intel Xeon).", "rev-vdW-DF2 force constants of an adsorbate by finite differences in our DFT code, 2 runs (82 atoms): 727 to 800 s each on 16 vCPUs (AMD EPYC)."]}